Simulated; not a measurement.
{"formula": "RbCa2Ta3O10", "space_group": "P4/mmm", "property": "surface energy and band edges", "of": {"face": "(1 0 2)", "terminations": ["O (out of TaO3), with CaO at 0.72 Å, Ta at 1.54 Å, RbO2 (out of RbO3) at 1.75 Å, O at 2.59 Å, TaO2 (out of TaO3) at 3.48 Å and CaO at 4.19 Å beneath it as cut", "O (out of TaO3), with CaO at 0.72 Å, Ta at 1.54 Å, O (out of RbO3) at 1.73 Å, O at 2.59 Å, TaO2 (out of TaO3) at 3.48 Å and CaO at 4.19 Å beneath it as cut"]}, "method": {"name": "r²SCAN on a slab", "program": "dft"}, "notes": ["The cut isn't flat, but goes round some atoms.", "The slab's two sides differ, so its energy and stress are their means, and any pair of numbers is in the order of the terminations.", "The slab is bare and stoichiometric. A learned potential (PET-OMat) chose its cut and starting positions, from which r²SCAN relaxed it, with its middle held.", "The values leave out spin–orbit coupling.", "The remaining notes are on the crystal's structure and ground state.", "The gap in r²SCAN is typically 20 to 30% too narrow, by our tests."], "caution": "Some of these results are doubtful; see the notes after them.", "values": {"mean_surface_energy_J_per_m2": null, "ionisation_energy_eV": null, "electron_affinity_eV": null}, "structure": {"cell": {"a": 3.902, "c": 15.117}, "sites": [["Rb", "1a", 0, 0, 0], ["Ca", "2g", 0, 0, 0.3501], ["Ta", "1d", 0.5, 0.5, 0.5], ["Ta", "2h", 0.5, 0.5, 0.219], ["O", "2e", 0, 0.5, 0.5], ["O", "2h", 0.5, 0.5, 0.1014], ["O", "2h", 0.5, 0.5, 0.371], ["O", "4i", 0, 0.5, 0.2472]], "relaxed_in": "r²SCAN", "starting_structure": "a measured one from the Crystallography Open Database", "slab": {"atoms": 80, "thickness_A": 17.3, "surface_cell": {"a": 3.9, "b": 17.01, "gamma": 90.0}}}, "ground_state": {"method": "r²SCAN", "program": "dft", "energy_above_hull_meV_per_atom": 38, "magnetic_order": "none"}, "notes_on_the_results": {"notes": ["More than 3.5 Å below the face, neighbouring atoms move 1.3 Å against each other as the slab relaxes, so it may no longer be a piece of this crystal. So its figures are unreliable, and none is given as a value.", "The cut breaks 12.1 Rb–O (3.16 Å), 9.0 Ca–O (2.50 to 2.78 Å) and 4.5 Ta–O (1.95 to 2.00 Å) bonds per nm², besides 6.0 Ca–O (2.99 Å) contacts, for the two new faces together."], "on_the_method": {"known_error": "None applies, since it gives no value."}}, "run_times": {"this_property": ["The learned potential PET-OMat, first guess at the structure, which DFT may not use (16 atoms): 15 s on 4 vCPUs (AMD EPYC).", "The learned potential PET-OMat, screening and relaxations of candidate slabs, 4 runs (at most 128 atoms): from 3.0 min (1 face) to 17 min (13 faces) on 16 vCPUs, summing to 27 min.", "r²SCAN single point, 21 runs: from 25 s (16 atoms, 1,008 k-points) to 11 min (144 atoms, 28 k-points, cell with vacuum) on 16 vCPUs, summing to 61 min.", "r²SCAN single point, 5 runs: from 14 s (16 atoms, 78 k-points) to 20 s (16 atoms, 160 k-points) on 4 vCPUs, summing to 80 s.", "r²SCAN relaxation in a fixed cell, 9 runs (cell with vacuum): from 36 s (48 atoms, 5 k-points, 9 steps) to 9.4 min (144 atoms, 20 k-points, 6 steps) on 16 vCPUs (AMD EPYC), summing to 32 min.", "r²SCAN single point with band energies, 4 runs (cell with vacuum): from 2.4 min (80 atoms, 16 k-points, bands at 21 k-points) to 12 min (144 atoms, 28 k-points, bands at 15 k-points) on 16 vCPUs, summing to 21 min.", "r²SCAN single point with band energies (16 atoms, 36 k-points, bands at 1 k-point): 8 s on 4 vCPUs (Intel Xeon).", "HSE06 single point with band energies (16 atoms, 36 k-points, bands at 2 k-points): 14 s on 16 vCPUs (AMD EPYC).", "Together these used 38 vCPU-hours.", "These runs were for 6 cuts of its faces together."]}}